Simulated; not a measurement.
{"formula": "Cs2SrPuO6", "space_group": "Fm-3m", "property": "elastic stiffness", "method": {"name": "r²SCAN, from the stresses under strains of about 1% with the atoms relaxed, at 0 K", "program": "dft", "known_error": "In our tests of r²SCAN on semiconductors and insulators without moments, the bulk modulus was typically 6% from the measured one (167 crystals), and the shear modulus 4%, mostly too high (57), but no tested crystal had Pu."}, "notes": ["The constants are the independent ones, in Voigt's notation.", "The first three moduli are a polycrystal's, as Hill's means of Reuss's and Voigt's bounds, and they give the sound speeds and the Debye temperature. The hydrostatic bulk modulus is a single crystal's, in the limit of zero pressure. The minimum conductivity is Cahill's estimate of what vibrations alone would carry in the same solid fully disordered, at high temperature, and isn't the crystal's.", "An elastically stable crystal can still have unstable vibrations.", "The values leave out spin–orbit coupling.", "The remaining notes are on the crystal's structure and ground state.", "The ground state's two gaps alone don't show whether spin–orbit coupling has inverted the bands.", "Where empty 5f levels set the gap, that in r²SCAN can be far narrower than a hybrid functional's, and we haven't tested it against measurement.", "With spin–orbit coupling a gap in r²SCAN is usually too narrow, unless the bands are inverted, so it needn't be nearer the real one than the gap without."], "structure": {"cell": {"a": 9.016}, "sites": [["Cs", "8c", 0.25, 0.25, 0.25], ["Sr", "4a", 0, 0, 0], ["Pu", "4b", 0.5, 0.5, 0.5], ["O", "24e", 0.2814, 0, 0]], "relaxed_in": "r²SCAN", "starting_structure": "a calculated one from the Alexandria database"}, "values": {"bulk_modulus_GPa": 66.6, "shear_modulus_GPa": 34.1, "young_modulus_GPa": 87.5, "poisson_ratio": 0.28, "elastically_stable": true, "elastic_constants_GPa": {"C11": 120, "C12": 40.0, "C44": 30.8}, "density_g_per_cm3": 6.29, "hydrostatic_bulk_modulus_GPa": 66.6, "bulk_modulus_bounds_GPa": [66.6, 66.6], "shear_modulus_bounds_GPa": [33.8, 34.4], "universal_anisotropy_index": 0.09, "bulk_over_shear_modulus": 1.95, "young_moduli_along_x_y_z_GPa": [99.8, 99.8, 99.8], "linear_compressibilities_along_x_y_z_per_TPa": [5.01, 5.01, 5.01], "longitudinal_sound_speed_km_per_s": 4.22, "transverse_sound_speed_km_per_s": 2.33, "mean_sound_speed_km_per_s": 2.6, "debye_temperature_K": 293, "minimum_lattice_thermal_conductivity_W_per_m_K": 0.71}, "ground_state": {"method": "r²SCAN", "program": "dft", "energy_above_hull_meV_per_atom": 54, "magnetic_order": "none"}, "run_times": {"this_property": ["r²SCAN relaxation in a fixed cell for the elastic constants, 2 runs (10 atoms, 7×7×7 k-mesh, 4 steps): 29 to 31 s each on 16 vCPUs (Intel Xeon)."]}}